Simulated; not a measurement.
{"formula": "AsS2", "space_group": "C2", "property": "band gap", "method": {"name": "HSE06, without phonons or spin–orbit coupling, but for the values that name the coupling", "program": "dft", "known_error": "In our tests on 150 semiconductors to which it gave 1 to 4 eV, HSE06 missed the measured gap by 0.3 eV on average, and was up to about 1 eV too narrow in ionic ones."}, "notes": ["HSE06's band edges were sought on its k-mesh, at points where the ground state's bands lie at or near their edges, and where its own levels pointed to a narrower gap. So a place that symmetry doesn't fix is usually taken from those bands, and is only rough.", "Coordinates of k are in the reciprocal axes of the conventional cell."], "values": {"band_gap_eV": 2.51, "gap_type": "indirect", "valence_top_at": "near k = (1, 0.25, 0)", "conduction_bottom_at": "near k = (0.67, 0, −0.33)", "least_direct_gap_eV": 2.83, "least_direct_gap_at": "near k = (0.83, 0.2, −0.33)", "band_gap_with_spin_orbit_eV": 2.48}, "structure": {"cell": {"a": 14.36, "b": 4.114, "c": 11.344, "beta": 122.79}, "sites": [["As", "4c", 0.1321, 0, 0.4415], ["As", "4c", 0.1837, 0.9013, 0.0598], ["S", "4c", 0.031, 0.2404, 0.9368], ["S", "4c", 0.0848, 0.3411, 0.5635], ["S", "4c", 0.1711, 0.7656, 0.8589], ["S", "4c", 0.207, 0.3655, 0.3583]], "relaxed_in": "r²SCAN+rVV10", "starting_structure": "a calculated one from the Open Quantum Materials Database"}, "ground_state": {"method": "r²SCAN+rVV10", "program": "dft", "energy_above_hull_meV_per_atom": 16, "band_gap_eV": 1.87, "magnetic_order": "none"}, "notes_on_the_results": {"notes": ["The gap with spin–orbit coupling is HSE06's, less the 0.03 eV that the coupling takes from the gap in r²SCAN on this structure."]}, "run_times": {"this_property": ["HSE06 single point with band energies (12 atoms, 36 k-points, bands at 5 k-points): 33 s on 16 vCPUs (AMD EPYC).", "r²SCAN single point, 2 runs (12 atoms): 11 s (36 k-points) and 19 s (144 k-points) on 4 vCPUs (AMD EPYC).", "r²SCAN single point with band energies (12 atoms, 36 k-points, bands at 88 k-points): 11 s on 16 vCPUs (AMD EPYC).", "r²SCAN single point with band energies (12 atoms, 36 k-points, bands at 39 k-points): 18 s on 4 vCPUs (AMD EPYC).", "r²SCAN+SOC single point with band energies (12 atoms, 36 k-points, with a search for the band edges over many further k-points): 38 s on 16 vCPUs (AMD EPYC).", "Together these used 25 vCPU-minutes.", "Of these, the runs added for a study of the band edges with spin–orbit coupling (methods run: r²SCAN, r²SCAN+SOC) used 16 vCPU-minutes.", "A calculation may also rest on runs that weren't added for it."]}}